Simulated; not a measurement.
{"formula": "CsScUS5", "space_group": "Cmcm", "property": "magnetic ground state among collinear orders", "method": {"name": "r²SCAN+rVV10", "program": "dft", "known_error": "On compounds of Ce, Yb and the actinides in our tests, it told rightly whether a magnet has a net moment or is an antiferromagnet in 29 of 41, and gave moments to 30 of 43 that have no magnetic order. Its competing phases and elements may have used any of our builds. Put on one zero, their energies agreed within 0.13 meV per atom in nine of ten, but about one magnetic run in fifty ended in another state."}, "notes": ["The moments are spins alone, and a site's is that within a sphere whose radius is about 0.4 of its atom's shortest bond.", "The values with spin–orbit coupling rest on a further run, with no atom moved and the spins started along c. All the others leave it out. A small change in an actinide's spin doesn't show that the coupling matters little.", "A partly filled 5f shell has several states in r²SCAN, and a calculation can end in one that is up to 0.1 eV per atom above the lowest, with another gap and another ranking of the magnetic orders.", "The moments on uranium are the spins alone, without the orbital moment, which opposes the spin and is usually as large or larger. The real moments on uranium, and their order, may be quite different, or they may vanish.", "The fillings of the 5f orbitals in these states weren't compared, so some of the difference between them may not be a coupling of the spins.", "r²SCAN puts the filled 5f levels of uranium too high and the empty ones too low, so the real gap may be much wider than r²SCAN's.", "With spin–orbit coupling a gap in r²SCAN+rVV10 is usually too narrow, so it needn't be nearer the real one than the gap without."], "caution": "Some of these results are doubtful; see the notes after them.", "structure": {"cell": {"a": 3.883, "b": 20.915, "c": 10.113}, "sites": [["Cs", "4c", 0, 0.1619, 0.25], ["Sc", "4a", 0, 0, 0], ["U", "4c", 0, 0.3837, 0.25], ["S", "4c", 0, 0.9777, 0.25], ["S", "8f", 0, 0.1995, 0.6468], ["S", "8f", 0, 0.4177, 0.5153]], "relaxed_in": "r²SCAN+rVV10", "starting_structure": "a calculated one, made by putting other elements into a structure from the Materials Project or the Crystallography Open Database and relaxing it with the learned potential PET-OMat"}, "values": {"magnetic_order": "antiferromagnetic", "kind_of_order_is_decided_in_this_method": true, "net_moment_μB_per_formula_unit": 0.0, "site_moments_μB": {"U": [1.9, -1.9]}, "with_spin_orbit": {"sizes_of_spin_moments_μB": {"U": 1.74}}, "without_it_on_the_same_k_points": {"sizes_of_spin_moments_μB": {"U": 1.9}}, "list_of_orders": [{"order": "the ground state's order (spins opposed in none of the U–U pairs at 3.88 Å, half at 7.02 Å and half at 7.78 Å)", "energy_meV_per_magnetic_atom": -39}, {"order": "spins opposed in all of the U–U pairs at 3.88 Å, none at 7.02 Å and half at 7.78 Å", "energy_meV_per_magnetic_atom": -36}, {"order": "spins opposed in all of the U–U pairs at 3.88 Å, all at 7.02 Å and half at 7.78 Å", "energy_meV_per_magnetic_atom": -36}, {"order": "parallel spins", "energy_meV_per_magnetic_atom": 0}]}, "ground_state": {"method": "r²SCAN+rVV10", "program": "dft", "energy_above_hull_meV_per_atom": 0}, "notes_on_the_results": {"notes": ["By their coarse meshes of k-points, the list's energies can be several meV off.", "Spins are parallel out to 3.88 Å, and opposed in half of the U–U pairs at 7.02 Å and in none at 7.77 Å.", "This is the lowest state found from nine collinear starts. The list's distances and energies, per U, are from rougher runs with fewer k-points, on the structure relaxed from parallel spins. With the two compared states relaxed and with the full k-points, this state lies 40 meV per U below parallel spins. The list leaves out further states, from 0.0 up."]}}